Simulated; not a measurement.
{"formula": "Cs2LiLaI6", "space_group": "P-3m1", "property": "relaxed structure and formation energy", "method": {"name": "r²SCAN+rVV10", "program": "our DFT code"}, "notes": ["A learned potential took the relaxation's first steps, and DFT finished it. No distortion of lower symmetry was looked for, except any that an order of spins or orbitals brings, so the crystal may be unstable against one.", "The values with spin–orbit coupling rest on a further run, with no atom moved. All the others leave it out. In our tests on six compounds, our DFT code and VASP differed by 0.01 eV per atom on average in the coupling's effect on the formation energy.", "The hull is built from a list of measured and predicted phases of these elements, in the same method. Most of those were relaxed by a learned potential and then loosely by DFT, which in a few left the potential's cell as it was.", "The formation energy is relative to bcc Cs, bcc Li, double hcp La and solid I₂.", "The gap of a halide in r²SCAN+rVV10 is typically 25 to 35% too narrow, by our tests.", "With spin–orbit coupling a gap in r²SCAN+rVV10 is usually too narrow, so it needn't be nearer the real one than the gap without."], "caution": "Some of these results are doubtful; see the notes after them.", "structure": {"cell": {"a": 8.365, "c": 7.212}, "sites": [["Cs", "2d", "1/3", "2/3", 0.2494], ["Li", "1a", 0, 0, 0], ["La", "1b", 0, 0, 0.5], ["I", "6i", 0.1715, 0.8285, 0.7642]], "relaxed_in": "r²SCAN+rVV10", "before_relaxation": {"source": "a calculated one from the Alexandria database", "space_group": "P-3m1", "cell": {"a": 8.586, "c": 7.422}, "sites": [["Cs", "2d", "1/3", "2/3", 0.2413], ["Li", "1a", 0, 0, 0], ["La", "1b", 0, 0, 0.5], ["I", "6i", 0.1673, 0.8327, 0.7612]]}}, "values": {"formation_energy_eV_per_atom": -1.7, "energy_above_hull_meV_per_atom": 13, "cohesive_energy_eV_per_atom": 3.31, "band_gap_eV": 3.45, "gap_is_direct": true, "least_direct_gap_eV": 3.45, "density_g_per_cm3": 4.46, "volume_Å3_per_atom": 43.7, "magnetic_order": "none", "formation_energy_with_spin_orbit_eV_per_atom": -1.686, "band_gap_with_spin_orbit_eV": 3.33, "least_direct_gap_with_spin_orbit_eV": 3.35, "dimensions_of_bonding": 3, "is_polar": false, "nearest_neighbours_Å": {"Li–I": 3.01, "La–I": 3.13, "Cs–I": 4.18}, "neighbours": {"Cs": "12 I (6 at 4.18, 3 at 4.21 and 3 at 4.39 Å) [CsI₁₂ anticuboctahedron]", "Li": "6 I at 3.01 Å [LiI₆ octahedron]", "La": "6 I at 3.13 Å [LaI₆ octahedron, angles 87 to 93°]", "I": "1 Li at 3.01 Å, 1 La at 3.13 Å and 4 Cs (2 at 4.18, 1 at 4.21 and 1 at 4.39 Å)"}, "shortest_distances_of_other_pairs_Å": {"Li–La": 3.61}, "lowest_mixture_of_other_formulas": [{"formula": "Cs3LaI6", "space_group": "P4_2/m", "share_of_atoms": 0.667, "formation_energy_eV_per_atom": -1.806, "structure_is_from": "the Materials Project"}, {"formula": "LiI", "space_group": "Fm-3m", "share_of_atoms": 0.2, "formation_energy_eV_per_atom": -1.365, "structure_is_from": "the Materials Project"}, {"formula": "LaI3", "space_group": "Cmcm", "share_of_atoms": 0.133, "formation_energy_eV_per_atom": -1.773, "structure_is_from": "the Materials Project"}], "energy_above_that_mixture_meV_per_atom": 13}, "measured": ["Measured on Cs2LiLaI6 (elpasolite, Fm-3m): density 4.3 g/cm³ (approximate value, Ce-doped)."], "notes_on_the_results": {"notes": ["Through its 6 I, Li shares faces with 2 La. Through its 6 I, La shares faces with 2 Li. That count leaves out Cs.", "Another structure of this formula, one built by analogy with a form of Cs₂LiPrI₆, in space group Fm-3m, lies 1 meV per atom above the crystal, which counts as a tie, and has nearly the same volume.", "No moments survive from a start with parallel spins.", "The band gap is direct, at Γ."], "on_the_method": {"known_error": "On compounds with a large volume per atom in our tests, it missed measured formation enthalpies by 0.06 eV per atom and volumes by 1.7% on average. Its competing phases and elements may have used any of our builds. Put on one zero, their energies agreed within 0.13 meV per atom in nine of ten, but about one magnetic run in fifty ended in another state."}}, "run_times": {"relaxation_and_ground_state": ["The learned potential PET-MAD, first guess at the structure, which DFT may not use (10 atoms): 12 s on 4 vCPUs (Intel Xeon).", "Our DFT code, r²SCAN+rVV10 single point, 2 runs (10 atoms): 12 s (18 k-points) and 27 s (3×3×3 k-mesh, spin-polarised) on 4 vCPUs (Intel Xeon).", "Our DFT code, r²SCAN+rVV10 relaxation (10 atoms, 3×3×3 k-mesh, 6 steps): 39 s on 4 vCPUs (Intel Xeon).", "Our DFT code, r²SCAN+rVV10 relaxation (10 atoms, 5×5×5 k-mesh, 2 steps): 10 s on 16 vCPUs (Intel Xeon).", "Our DFT code, r²SCAN+rVV10 single point with band energies (10 atoms, 36 k-points, bands at 50 k-points): 5 s on 16 vCPUs (AMD EPYC).", "Our DFT code, r²SCAN+rVV10 single point with band energies (10 atoms, 36 k-points, bands at 4 k-points): 17 s on 4 vCPUs (Intel Xeon).", "Our DFT code, r²SCAN+rVV10+SOC single point with band energies, 2 runs (10 atoms, 18 k-points): 7 s (bands at 8 k-points) and 19 s (with a search for the band edges over many further k-points) on 16 vCPUs.", "Together these used 18 vCPU-minutes."]}}